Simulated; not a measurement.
{"formula": "Mg4Ta2O9", "space_group": "P-3c1", "property": "point defect", "of": {"defect": "F on O's site", "site": ["O", "6f", 0.2885, 0, 0.25]}, "method": {"name": "r²SCAN supercell at one k-point, searched from several starting structures in PBEsol, corrected for its size, and set against HSE06's band edges, with the energies of the states that are stable or nearly so from a larger supercell of 270 atoms", "program": "VASP 6.6.1, with our DFT code for the band edges and the permittivity, and pydefect 0.10.1 for the correction", "known_error": "Twenty donors' levels were 0.15 eV from measured ones on average, but the seven deeper than 0.1 eV were 0.4 off and the worst 1.4; formation energies were 0.5 eV off for Schottky and Frenkel pairs, nearly all in halides, and a like calculation of neutral oxygen vacancies was 0.8 eV off; those tests had no larger supercell."}, "notes": ["Only the nearest neighbours are listed, so longer bonds may be left out. An element's sites are numbered in the order in which the structure lists them. In such a compound of Ta, HSE06's gap may be too wide as well as too narrow, and the levels' depths err with it. The edges' error also passes into the formation energies of charged states, and of those with a shallow or localised carrier.", "The remaining notes are on the crystal's structure and ground state.", "In a wide-gap oxide of Ti, V, Nb, Ta, Mo or W, the gap in r²SCAN is typically 0 to 15% below the measured edge of absorption, by our tests."], "caution": "Some of these results are doubtful; see the notes after them.", "structure": {"cell": {"a": 5.156, "c": 14.03}, "sites": [["Mg", "4d", "1/3", "2/3", 0.0162], ["Mg", "4d", "1/3", "2/3", 0.3094], ["Ta", "4c", 0, 0, 0.1426], ["O", "6f", 0.2885, 0, 0.25], ["O", "12g", 0.0287, 0.3467, 0.9153]], "relaxed_in": "r²SCAN", "starting_structure": "a measured one from the Crystallography Open Database"}, "values": {"host_band_gap_eV": 5.95, "stable_charges": [1, 0, -1], "transition_levels": [{"charges": "+1/0", "above_valence_band_eV": 4.8, "below_conduction_band_eV": 1.16, "kind": "electron localised at the defect"}, {"charges": "0/-1", "above_valence_band_eV": null, "below_conduction_band_eV": null}], "formation_energy_with_fermi_level_at_valence_band_top_eV": {"+1": -3.57, "0": 1.23, "-1": 7.16}, "formation_energy_with_fermi_level_in_mid_gap_eV": -0.59, "growth_for_these_energies": {"favours_the_defect": "most", "chemical_potentials_from_elements_at_0_K_eV": {"F": -4.94, "O": -4.44}, "in_equilibrium_with": ["elemental Ta", "solid MgTa₂O₆ (structure by analogy)", "solid MgF₂ from the Materials Project"]}, "unpaired_electrons": {"+1": 0, "0": 1, "-1": 0}, "capture_of_a_carrier": {"charge_before": 0, "captures": "hole", "zero_phonon_line_eV": 4.8, "relaxation_energy_eV": 1.31, "mean_phonon_energy_meV": 69, "huang_rhys_factor": 19.0, "classical_barrier_to_nonradiative_capture_eV": 2.33, "emission_peak_if_radiative_eV": 3.49, "emission_width_at_300_K_eV": 0.76}}, "ground_state": {"method": "r²SCAN", "program": "our DFT code", "energy_above_hull_meV_per_atom": 0, "magnetic_order": "none"}, "notes_on_the_results": {"notes": ["Charges from +1 to −1 were calculated, in a supercell of 120 atoms whose images lie 10.3 Å apart. There, at one mean-value k-point, away from Γ, VASP relaxed 25 defect structures with PBEsol, and then, with r²SCAN, the best at each charge that the defect held. A relaxation stops, often at its first step in the second functional, once it is predicted to gain under 4 meV more in the first or 8 meV in the second, and that gain is counted. One that runs out of steps may have up to 50 meV left. The size correction (after Kumagai and Oba) uses a static permittivity of 11.4 to 12.9 by axis. Each of two sites of O had its own search through the charges. The numbers here are for the site O1, on which the defect costs least in r²SCAN, to within 0.05 eV, at a charge of 0.", "Aligned by the mean electrostatic potential, HSE06's valence-band top lies 0.79 eV below r²SCAN's, and its conduction-band bottom 0.33 eV above r²SCAN's, whose gap is 4.83 eV with the supercell's settings. These values leave out spin–orbit coupling, which narrows the ground state's gap by 0.06 eV. Unless it is said below, a deep level stays put while those edges move, so its depth changes by that edge's shift.", "With r²SCAN, VASP also relaxed the states that are stable or nearly so in a larger supercell, of 270 atoms whose images lie 15.5 Å apart, and corrected them likewise. That changed their energies by −0.01 eV at +1, −0.01 eV at 0 with the electron trapped and −0.05 eV at −1. The results include those changes, while the structures, the relaxation that follows a capture and any other state's energy are the first cell's. Counting from the valence-band top, the first cell alone gave (+1/0) at 4.79 eV.", "At the level (+1/0) the electron is localised on a pair of Ta that were 3.14 Å apart. Its energy is taken from the orbital that it fills, in the distorted cell with that orbital empty, since r²SCAN would spread it out, and moves with the conduction-band bottom from r²SCAN to HSE06. The level (0/−1) isn't settled, since if the localised electron comes out too deep, it comes out too near the conduction band. The crossing (+1/−1) doesn't depend on that, and lies 5.36 eV above the valence-band top.", "At a charge of +1, it has 2 Mg at 2.05 Å and 2 Ta at 2.36 Å, where O had 2 Mg at 2.02 Å and 2 Ta at 2.12 Å. At a charge of −1, it has 2 Mg at 1.96 Å and 2 Ta at 2.42 Å, where O had 2 Mg at 2.02 Å and 2 Ta at 2.12 Å, and lies 0.4 Å off the site. At a charge of 0 the defect has the localised electron. It is shared by two Ta, which close from 3.14 to 2.94 Å and hold 35% and 33% of its orbital.", "At a charge of 0 the defect can capture a hole from the valence-band top, which frees 4.80 eV. The atoms then move, by 2.4 amu^½ Å in mass-weighted distance, and give 1.31 eV to phonons, so the emission peaks at 3.49 eV. Of that relaxation, 0.32 eV is the correction for the cell's size, mostly for the ions' polarisation beyond it. The motion and its forces are only those within the cell. By the forces that set off that motion, the phonons' mean energy is 69 meV, and so the Huang–Rhys factor is 19. That makes the band 0.71 eV wide at half its height in the cold, and 0.76 eV at 300 K. The two states' parabolas cross 2.3 eV up, which is the classical barrier to capture without light. Any error in HSE06's gap passes into these energies. Stiff modes rule the phonons' mean energy, so the Huang–Rhys factor is a lower bound. The hole is taken from its band's edge, though by this method it first traps itself in this crystal, by 0.86 eV, which would lower the zero-phonon line by as much. In our tests in GaN, this method's emission peaks were 0.15 to 0.9 eV too low.", "The levels on the other site are only for information, and are from r²SCAN's energies in the first supercell, counted from HSE06's valence-band top. On O2 it costs 0.21 eV more in mid-gap, and has (+1/0) at 4.99 eV; (0/−1) at 5.38 eV.", "By this method an electron also traps itself in the perfect crystal, by 0.65 eV, so no more than the rest of its depth binds it to the defect.", "These numbers aren't settled, and are only for information. Counted from the valence-band top, the runs put the level (0/−1) at 5.92 eV.", "F₂ and O₂ are taken as no richer than at 1000 K and 1 bar, and all else is at 0 K. With the Fermi level less than 3.57 eV above the valence-band top its energy is below zero, so it would form until it had pushed the Fermi level back."]}, "run_times": {"this_property": ["Our DFT code, HSE06 single point with band energies (30 atoms, 36 k-points, bands at 3 k-points): 1.7 min on 16 vCPUs (AMD EPYC).", "Our DFT code, r²SCAN single point with band energies (30 atoms, 72 k-points, bands at 4 k-points): 19 s on 4 vCPUs (Intel Xeon 6975P-C).", "Our DFT code, r²SCAN DFPT Γ-point phonons, permittivity and Born charges with their ground state (30 atoms, 36 k-points, further k-points of its own for the field's response): 61 s on 16 vCPUs (AMD EPYC).", "pydefect, finite-size charge corrections, 30 runs: 2 to 4 s each on 4 vCPUs (AMD EPYC), summing to 80 s.", "Its runs, timed or not, include those on the perfect crystal, and any on an element, but not those behind its hull of competing phases."]}}